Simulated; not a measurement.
{"title": "Selective deposition: Co(CO)₃(NO) [tricarbonyl(nitrosyl)cobalt] on a layer of the inhibitor SiMe₃(NMe₂) [(dimethylamino)trimethylsilane] on bare Ru(0001)", "layer": {"each_molecule_binds_by": "SiMe₃(NMe₂) → SiC₅H₁₄N* + ½ H₂", "molecules_in_the_full_cell": 3, "molecules_per_nm2": 1.9, "note": "The layer is taken as given here, whether or not it would form and last at a process's temperature."}, "notation": "A star marks what is bound to the surface, and an inhibitor's group is written as its formula in square brackets.", "series": [{"series": "Selective deposition: Co(CO)₃(NO) [tricarbonyl(nitrosyl)cobalt] on a layer of SiMe₃(NMe₂) [(dimethylamino)trimethylsilane] on each surface", "what_changes": "the surface"}, {"series": "Selective deposition: each precursor on a layer of SiMe₃(NMe₂) [(dimethylamino)trimethylsilane] on bare Ru(0001)", "what_changes": "the precursor"}, {"series": "Selective deposition: Co(CO)₃(NO) [tricarbonyl(nitrosyl)cobalt] on a layer of each inhibitor on bare Ru(0001)", "what_changes": "the inhibitor"}], "method": {"slab": "The slab was cut from the bulk crystal, with 4 atomic layers. The lowest 2 are held at the bulk's places. Its pattern was then repeated in a wider cell. Learned potentials proposed the layer's packing. For this record DFT relaxed all but the 50 held atoms of the slab's 163 (Ru₁₀₀Si₃C₁₅H₄₂N₃), in a periodic cell of 13.49 by 13.49 Å at 120° (1.57 nm²) that is 27.5 Å high. Those atoms and that height are the full layer's.", "dft": "Plane-wave PAW DFT, with a cutoff of 540 eV (around which the plane waves fade out), a 2×2 mesh of k-points shifted from Γ by 0.5 and 0.5 of a step, Gaussian smearing of 0.2 eV and a dipole correction. Each gas is one molecule in a box, at the same cutoff. Structures were converged on r²SCAN+rVV10's own forces, to 0.05 eV/Å, or at worst 0.1, unless a doubt says otherwise, by our optimiser, in which a learned potential only chooses the next point. Each energy is then a single point with a search for lower electronic states, magnetic ones included. The values in optB88-vdW and rev-vdW-DF2 are such single points on r²SCAN+rVV10's structures, and not those methods' own minima or saddles.", "search": "The structures were proposed by the potential PET-MAD (PET-MAD-S 1.6, learned from r²SCAN without spin), with D3(BJ) added. For binding, the whole precursor was dropped on the layer from up to 32 starts, and the lowest were briefly annealed with the layer. A reaction's own start counts as bound too, unless the potential's way in to it has a hump that would hinder it. A lower start behind such a hump is noted, or listed as a reaction if it binds by over 1.8 eV. Each search's energies count from the lowest, in DFT, of a few forms of the layer alone, among them any lower one that it had itself made. These reactions were searched, unless a note says otherwise: the sort that is fastest on the clean face and up to two others, at the roomiest places that the layer leaves, and the likeliest of a few sorts of attack on the inhibitor. For each, the precursor was lowered into the layer from up to 32 starts, held with its bonds half made, and annealed. The lowest structures were climbed to saddles, or scanned along those bonds. Where the top was low, the precursor was also drawn back out by stages, to look for a higher point on its way in. DFT then converged the best path's top and its products, but didn't follow the path between them. A saddle has a negative curvature in DFT along the reacting bonds, and may have soft unstable motions besides. Where none was reached, the top is a structure that springs held, without the springs' energy, which can lie above or below the true saddle. Where the way in has a top too, the values are for the one whose free energy at 500 K is estimated to be higher, and each rate takes whichever is higher by its own method and temperature. A second learned potential also annealed some of the best structures, and its structure is used where DFT found that clearly lower. A lower pose or path, or another reaction altogether, may exist.", "warnings": "The optimiser's points go through the program's interface for dynamics, which can warn of a trajectory's energy whenever the search jumps to an unrelated structure. A real change of electronic state at a given structure shows against its single point, and is then listed as a doubt.", "states": "All of these are r²SCAN+rVV10's, unless a key names another method. An atom's number is its place in the cell, and a bonded neighbour is any atom within about 1.3 times the sum of the covalent radii, which at a saddle can be a mere contact. Energies count from the surface before the step, with any arriving gas far away. The dipole is the whole cell's, and is positive where its positive end is on top. The room above a site is the mean distance to the inhibitors' nearest heavy atom from points 1.5, 3 and 4.5 Å above it, each counted up to 6 Å. Positions are those of the precursor and the atoms that hold it, with the vacuum along +z.", "rates": "Rates are by transition-state theory, from each named method's energies on r²SCAN+rVV10's structures, with a value for each temperature. The spread is the range of the methods' logarithms. rev-vdW-DF2 and optB88-vdW are close kin, so their agreement shows little. Gases are ideal, with their translation, rigid rotation, symmetry number and spin. Vibrations from the clean face are r²SCAN+rVV10's harmonic ones for the same sort of state without the inhibitor, so they leave out any entropy that crowding takes. Estimated vibrations come from a rule of ours, which turns a gas's rigid motions into soft vibrations and is fitted to calculated ones, so their prefactors are only typical ones. On 919 calculated states, most of them outside that fit, it misses the free energy's thermal part by 12% on average (about 13-fold in a rate at 280 °C), and by far more with bulky ligands, so it's shifted to match a like calculated state where there is one. Every site is taken to cover 0.2 nm², to match the calculated one, to ignore its neighbours and to trap each molecule that strikes it while it's empty. Desorption follows from that by detailed balance. “At once” marks a constant over kT/h, about 10¹³ s⁻¹, where this theory fails and no spread is given. A reaction's rate is how fast an unreacted site is converted for good, if that were its only reaction. A product can fall back until its by-product leaves, or until a further step uses it up, which is assumed to take a second. Only the time that a site spends unreacted is counted, unless a reaction's note says otherwise, so a rate can exceed that step's. A reaction with no barrier, whose product lies below the bound molecule, is taken straight from the gas, with no wait as that molecule, so its rate is an upper limit. The rate includes the wait for a molecule, so it can't exceed the collisions, and methods that all reach that limit may still differ on the barrier. Tunnelling, other conformers and a weakly bound molecule's free gliding are left out, so the spread isn't the whole error. These are single steps on an ideal face, and not rates of growth. An unbonded top on the way in has a loose molecule's estimate, plus 0.14 eV at 500 K, which is the mean excess of six such tops' own vibrations on oxides."}, "known_errors": ["This method's transition states missed our check against measurements: r²SCAN+rVV10 put 18 of 19, mostly of small molecules on silicon and metals, lower against the gas than experiments do, and was off by 0.38 eV on average (76% of their mean size, or 3.7 decades in a rate at 250 °C), and rev-vdW-DF2 by 0.30 eV (59%). A second check judged r²SCAN+rVV10's mean errors by pass marks that we fixed beforehand. Its measurements are mostly of small molecules, and its desorptions mostly of weakly bound ones, near 200 K. The 55 free-energy barriers to desorption from metals were 22% off, mostly too high, which passes, but is no better than guessing one value for all (rev-vdW-DF2 was 30% off, mostly too low, and misses). Without Au and Ag r²SCAN+rVV10's error is 32%, which would miss. The 31 on bare oxides and graphite were 18% off, which passes (rev-vdW-DF2 was 29% off, and misses). The 20 prefactors of desorption were 1.5 decades off, mostly too high, which only just passes, but is no better than guessing one value for all. The 16 free-energy barriers to a first reaction on metals were 26% off, mostly too low, which misses (rev-vdW-DF2 was 26% off, mostly too low, and misses). The 14 free-energy barriers to a layer's decomposition on metals were 51% off, mostly too high, which misses, and is no better than guessing one value for all (rev-vdW-DF2 was 50% off, and misses). The worst was four times too high, in a perfect layer that left its fragments no free site, and 3 more layers gave no value. The 10 chances that a precursor reacts at a collision were 4.2 decades off, too high in 8, which misses, and is no better than guessing one value for all (rev-vdW-DF2 was 4.0 decades off, too high in 8, and misses). About half of those references are our estimates from the dose that saturates a face, whereas the calculation is for its best site. The 12 chances that H₂ or CH₄ reacts at a collision with a metal were 1.6 decades off, too high in 12, which passes (rev-vdW-DF2 was 1.0 decades off, too high in 10, and passes). The 43 full layers' densities were 27% off, which misses. On metals the outcome was right for 42 of 43 molecules that react on heating, and 18 of 27 that leave whole, which misses. Another 5 of its slowest cases hadn't ended. No rate was checked for a precursor of Mo, Ru or Hf, on a native oxide, or for any precursor on a layer.", "The layer is one packing in a small periodic cell, on an ideal slab, and a missing molecule repeats in every cell. A real layer has a range of gaps, and boundaries and dirt, and can spread aside to make room. A co-reactant can also change it, as by hydrolysing a silane's remaining ligands. So these numbers don't say whether a real film grows. No barrier in a layer has been checked against a measurement.", "Forty cases on layers were searched again, from another seed and with twice the effort. In r²SCAN+rVV10, 76 bound states moved by 0.06 eV on average (5% of the binding), and three were lower by 0.2 to 0.9 eV. 126 reactions' tops moved by 0.15 eV (13% of their mean distance from the gas's level): 12 were lower by 0.2 to 1.3 eV, and 14 higher by 0.2 to 1.0. So the fastest rate at 250 °C moved over a hundredfold on 17 of 75 faces. Both searches share their potentials and their rules for sites, and can miss the same path.", "Outside the rates, energies are electronic ones, extrapolated to no smearing, with no zero-point, thermal or entropy terms and no spin–orbit coupling. They hold for this slab and coverage, and the slab's size wasn't varied for this case.", "These are calculated steps on ideal slabs, and no forecast of whether or where a film grows, even where the methods agree. A rule that we built on such steps called 22 of 50 published cases of selective deposition rightly (44%), where always saying “no selectivity” gets 25."], "on_the_full_layer": {"the_layer_alone": {"room_above_the_roomiest_site_Å": 3.2, "work_function_eV": 3.06, "dipole_e_Å": 1.83}, "binding": {"value": {"quantity": "adsorption energy of the whole precursor, which is negative where it binds", "eV": {"r²SCAN+rVV10": -0.41, "optB88-vdW": -0.49, "rev-vdW-DF2": -0.33}, "agreement": "The slab's 3 methods with dispersion agree on the sign, and span 0.16 eV, or 39% of r²SCAN+rVV10's value."}, "held_by": "no bond or hydrogen bond, going by distances", "shortest_distances_Å": {"its C to an inhibitor's H": 2.74}, "height_of_its_Co_above_the_undisturbed_layer's_highest_heavy_atom_Å": 2.3, "bader_charge_of_the_bound_molecule_e": -0.12, "notes_on_the_results": {"doubts": ["The whole precursor binds more strongly once it has entered between the inhibitors, which is listed as a reaction."]}}, "reactions": [{"sort": "scission of its Co–CO bond", "equation": "Co(CO)₃(NO) → Co(CO)₂(NO)* + CO*"}, {"sort": "scission of its Co–NO bond", "equation": "Co(CO)₃(NO) → Co(CO)₃* + NO*"}, {"sort": "the whole precursor's entry between the inhibitors, to bind there", "equation": "Co(CO)₃(NO) → Co(CO)₃(NO)*, between the inhibitors"}], "not_searched": ["No attack on the inhibitor was searched, since none of the usual sorts suits it and this precursor."], "rates": {"celsius": [150, 250, 350], "gas_pressure_Pa": 10, "log10_collisions_with_a_site_per_second": [4.3, 4.2, 4.2], "the_whole_molecule": {"vibrations": "estimated", "entropy_of_adsorption_J_per_mol_K_at_250_C_and_1_bar": -167, "desorption": {"log10_rate_constant_per_second": {"r²SCAN+rVV10": ["at once", "at once", "at once"], "rev-vdW-DF2": ["at once", "at once", "at once"], "optB88-vdW": [12.2, "at once", "at once"]}}, "log10_share_of_sites_taken_if_it_did_not_react": {"r²SCAN+rVV10": [-8.9, -9.7, -10.1], "rev-vdW-DF2": [-9.8, -10.4, -10.8], "optB88-vdW": [-7.9, -8.9, -9.5], "spread": [1.9, 1.5, 1.3]}}, "reactions": [{"equation": "Co(CO)₃(NO) → Co(CO)₂(NO)* + CO*"}, {"equation": "Co(CO)₃(NO) → Co(CO)₃* + NO*"}, {"equation": "Co(CO)₃(NO) → Co(CO)₃(NO)*, between the inhibitors"}]}}, "on_the_layer_with_one_molecule_missing": {"the_layer_alone": {"room_above_the_roomiest_site_Å": 5.8, "work_function_eV": 3.49, "dipole_e_Å": 1.47}, "binding": {"value": {"quantity": "adsorption energy of the whole precursor, which is negative where it binds", "eV": {"optB88-vdW": -3.39, "rev-vdW-DF2": -3.27}}, "held_by": "bonding of its C to the face's Ru, bonding of its N to the face's Ru and bonding of its Co to the face's Ru", "shortest_distances_Å": {"its N to the face's Ru": 1.93, "its C to the face's Ru": 1.93}, "height_of_its_Co_above_the_undisturbed_layer's_highest_heavy_atom_Å": -2.5, "bader_charge_of_the_bound_molecule_e": -1.11}, "reactions": [{"sort": "scission of its Co–CO bond", "equation": "Co(CO)₃(NO) → Co(CO)₂(NO)* + CO*"}, {"sort": "the reaction of a pose as DFT relaxed it", "equation": "Co(CO)₃(NO) → its products* (Co–C parted)"}], "not_searched": ["No further reaction was searched, since in the learned potential the precursor reacts freely with the face itself."], "note_on_the_rates": "The bound precursor hardly leaves at these temperatures, so its metal is taken up however slowly it then reacts.", "rates": {"celsius": [150, 250, 350], "gas_pressure_Pa": 10, "the_whole_molecule": {"vibrations": "estimated", "entropy_of_adsorption_J_per_mol_K_at_250_C_and_1_bar": -222, "desorption": {"log10_prefactor_per_second_at_250_C": 19.6, "arrhenius_activation_energy_eV_at_250_C": {"r²SCAN+rVV10": 3.87, "rev-vdW-DF2": 3.3, "optB88-vdW": 3.42}, "log10_rate_constant_per_second": {"rev-vdW-DF2": [-19.7, -12.2, -7.1], "optB88-vdW": [-21.1, -13.3, -8.1]}}, "log10_share_of_sites_taken_if_it_did_not_react": {"r²SCAN+rVV10": [0.0, 0.0, 0.0], "rev-vdW-DF2": [0.0, 0.0, 0.0], "optB88-vdW": [0.0, 0.0, 0.0], "spread": [0.0, 0.0, 0.0]}}, "reactions": [{"equation": "Co(CO)₃(NO) → Co(CO)₂(NO)* + CO*"}, {"equation": "Co(CO)₃(NO) → its products* (Co–C parted)"}]}}, "run_times": ["annealing of the layer with the learned potential PET-MAD and D3(BJ), 2 runs (142 to 163 atoms): 579 to 764 s each on 16 vCPUs (Intel Xeon).", "search for the precursor's poses on the layer with the learned potential PET-MAD and D3(BJ), 2 runs (151 to 172 atoms): 776 to 859 s each on 16 vCPUs (AMD EPYC).", "search for the precursor's reaction in the layer with the learned potential PET-MAD and D3(BJ), 3 runs (151 to 172 atoms): 2,813 to 5,762 s each on 16 vCPUs (AMD EPYC).", "r²SCAN+rVV10 relaxation of a molecule in the DFT code, with the learned potential PET-MAD choosing the steps (9 atoms): 257 s on 8 vCPUs (Intel Xeon).", "r²SCAN+rVV10 single point of a molecule in the DFT code, with a search for lower electronic states (9 atoms): 54 s on 8 vCPUs (AMD EPYC).", "r²SCAN+rVV10 relaxation, with the learned potential PET-MAD choosing the steps, 17 runs (142 to 172 atoms): 132 to 1,235 s each on 16 vCPUs (AMD EPYC, Intel Xeon).", "anneals by molecular dynamics, and relaxations with a learned potential, and not DFT, 5 runs (151 to 172 atoms): 106 to 196 s each on one shared H100.", "r²SCAN+rVV10 single point, with a search for lower electronic states, 15 runs (142 to 172 atoms): 1,464 to 7,898 s each on 16 vCPUs (AMD EPYC, Intel Xeon).", "r²SCAN+rVV10 held relaxation, with the learned potential PET-MAD choosing the steps, 2 runs (172 atoms): 530 to 782 s each on 16 vCPUs (AMD EPYC, Intel Xeon).", "r²SCAN+rVV10 search for a saddle in the DFT code, with the learned potential PET-MAD choosing the steps, 6 runs (151 to 172 atoms): 828 to 4,969 s each on 16 vCPUs (AMD EPYC, Intel Xeon).", "rev-vdW-DF2 single point, with a search for lower electronic states, 14 runs (142 to 172 atoms): 711 to 3,700 s each on 16 vCPUs (AMD EPYC, Intel Xeon).", "optB88-vdW single point, with a search for lower electronic states, 14 runs (142 to 172 atoms): 696 to 3,868 s each on 16 vCPUs (AMD EPYC, Intel Xeon).", "rev-vdW-DF2 single point of a molecule in the DFT code, with a search for lower electronic states (9 atoms): 37 s on 8 vCPUs (AMD EPYC).", "optB88-vdW single point of a molecule in the DFT code, with a search for lower electronic states (9 atoms): 37 s on 8 vCPUs (AMD EPYC)."]}